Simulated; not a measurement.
{"formula": "K2CaSi2O5(CO3)", "space_group": "P6_322", "property": "lattice thermal conductivity", "of": {"temperature_K": 300}, "method": {"name": "the phonons' Boltzmann equation with three-phonon, four-phonon and isotope scattering, and wave-like tunnelling between branches, on forces from r²SCAN", "program": "The DFT code, and phono3py 4.13, with our own scripts for the force constants, the four-phonon rates and the isotopes' scattering", "known_error": "In our test of r²SCAN near 300 K on 44 crystals that are bonded in three dimensions, it lay typically 13% above single crystals' measured values and 50% above polycrystals', and one in ten was off by a factor of 2. Our first tests had four-phonon rates from the quartic constants alone. With this record's method, on r²SCAN's or r²SCAN+rVV10's forces from the DFT code, 68 crystals' conductivities near 300 K lay a median of 12% above their measured values, and missed them by a factor of 1.3 on average. Most of those have no molecular ion."}, "notes": ["The crystal is taken as perfectly ordered, and any mixing of its elements on one kind of site, as in a solid solution, would usually lower the conductivity, and greatly if their masses differ widely.", "The conductivity is a mean over directions, for the perfect lattice as it is at 0 K, whether or not that survives to this temperature.", "The force constants were fitted to the forces in 50 randomly displaced supercells, with Born charges found by perturbation theory with r²SCAN.", "The strongest bonds set the cubic forces' share, which says little of a loosely held atom.", "The carriers' medians are weighted by the heat that each mode carries, and that of the free path needn't be the product of the other two. These medians follow whichever modes still carry the heat, so more scattering can raise them.", "Branches are counted from the lowest at each wavevector.", "The phonons' mesh has 243 wavevectors, and a listed mode's share of the heat is that of all its equivalent wavevectors together. The modes nearest Γ also stand for the longer waves that the mesh misses, so their shares, and those of the lowest frequencies, depend on the mesh. The four-phonon rates are sampled at random, so the lifetime and share of a mode that is scattered mostly that way can be far off.", "Tunnelling between branches is in the conductivity, and is left out of the shares of the heat and of the medians.", "An element's sites are numbered in the order in which the structure lists them.", "Wavevectors q are in the reciprocal axes of the conventional cell.", "The remaining notes are on the crystal's structure and ground state.", "The gap in r²SCAN is typically 20 to 30% too narrow, by our tests."], "values": {"conductivity_W_per_m_K": 2.4, "conductivity_by_axis_W_per_m_K": {"a": 2.8, "b": 2.8, "c": 1.5}, "isotopically_pure_conductivity_W_per_m_K": 2.4, "conductivity_in_100_nm_grains_W_per_m_K": 2.2, "conductivity_by_axis_within_one_100_nm_grain_W_per_m_K": {"a": 2.7, "b": 2.7, "c": 1.3}, "frequency_below_which_heat_is_carried_in_100_nm_grains_cm-1": {"50%": 141, "90%": 489}, "percent_of_heat_by_the_lowest_three_branches_in_100_nm_grains": 23, "lattice_thermal_diffusivity_mm2_per_s": 1.2, "isochoric_heat_capacity_MJ_per_m3_K": 2.01, "heat_carriers": {"median_free_path_nm": null, "median_speed_km_per_s": 2.9, "median_lifetime_ps": null, "percent_of_heat_capacity_that_carries_half_the_heat": null}, "frequency_below_which_heat_is_carried_cm-1": {"50%": 116, "90%": 478}, "percent_of_heat_by_frequency_cm-1": {"0 to 100": 43, "100 to 200": 26, "200 to 300": 11, "300 to 400": 3, "400 to 500": 7, "500 to 600": 4, "600 to 700": 3, "over 700": 3}, "percent_of_heat_by_branch": {"1": 8, "2": 10, "3": 8, "4": 4, "5": 6, "6": 2, "7 to 84": 61}, "modes_that_carry_the_most_heat": [{"branch": 3, "at": "q = (1/9, 0, 0)", "equivalent_wavevectors": 6, "frequency_cm-1": 55, "speed_km_per_s": 5.8, "lifetime_ps": null, "percent_of_heat": null}, {"branch": 2, "at": "q = (1/9, 0, 1/3)", "equivalent_wavevectors": 12, "frequency_cm-1": 42, "speed_km_per_s": 3.5, "lifetime_ps": null, "percent_of_heat": null}, {"branch": 2, "at": "q = (1/9, 0, 0)", "equivalent_wavevectors": 6, "frequency_cm-1": 33, "speed_km_per_s": 3.5, "lifetime_ps": null, "percent_of_heat": null}, {"branch": 1, "at": "q = (1/9, 0, 0)", "equivalent_wavevectors": 6, "frequency_cm-1": 28, "speed_km_per_s": 3.1, "lifetime_ps": null, "percent_of_heat": null}, {"branch": 5, "at": "q = (0, 0, 1/3)", "equivalent_wavevectors": 2, "frequency_cm-1": 46, "speed_km_per_s": 7.0, "lifetime_ps": null, "percent_of_heat": null}, {"branch": 1, "at": "q = (1/9, 0, 1/3)", "equivalent_wavevectors": 12, "frequency_cm-1": 39, "speed_km_per_s": 3.3, "lifetime_ps": null, "percent_of_heat": null}, {"branch": 2, "at": "q = (0, 0, 1/3)", "equivalent_wavevectors": 2, "frequency_cm-1": 22, "speed_km_per_s": 3.6, "lifetime_ps": null, "percent_of_heat": null}, {"branch": 3, "at": "q = (1/9, 0, 1/3)", "equivalent_wavevectors": 12, "frequency_cm-1": 52, "speed_km_per_s": 3.4, "lifetime_ps": null, "percent_of_heat": null}], "heat_capacity_weighted_anharmonic_linewidth_percent_of_frequency": 3.0, "cubic_forces_at_classical_thermal_displacements_percent_of_harmonic": 14, "four_phonon_percent_of_heat_carrying_phonons_scattering": 18, "tunnelling_percent_of_conductivity": 21}, "structure": {"cell": {"a": 5.035, "c": 17.917}, "sites": [["K", "4e", 0, 0, 0.1296], ["Ca", "2c", "1/3", "2/3", 0.25], ["Si", "4f", "1/3", "2/3", 0.0337], ["C", "2d", "1/3", "2/3", 0.75], ["O", "4f", "1/3", "2/3", 0.1216], ["O", "6g", 0.4037, 0, 0], ["O", "6h", 0.8138, 0.6276, 0.25]], "relaxed_in": "r²SCAN", "starting_structure": "a calculated one from the Open Quantum Materials Database"}, "ground_state": {"method": "r²SCAN", "program": "dft", "energy_above_hull_meV_per_atom": 0, "magnetic_order": "none"}, "notes_on_the_results": {"notes": ["The isotopes' scattering is by Tamura's formula, with each atom's density of modes from our own sum over 11,904 wavevectors, in place of phono3py's widths.", "The four-phonon rates are our own sum of the golden rule. Beside the quartic constants, their amplitude has the cubic ones in second order, which cancel much of the quartic term where stiff bonds swing.", "Resonances, which the three-phonon rates already count, are subtracted from the four-phonon ones, and a rate that then falls below zero is set to zero.", "The conductivity along c may not be converged, since the mesh of phonons has no more wavevectors along c than the coarser one that checks it.", "In a piezoelectric crystal single modes' lifetimes are sensitive to the dynamical quadrupoles, which are left out. So the listed modes have no lifetimes or shares of the heat, and only the speed is given for the carriers.", "The conductivity would be 22% higher without four-phonon scattering, and 2% lower in the relaxation-time approximation.", "Our own correction for the longest sound waves, which phono3py's mesh samples poorly, gives 6% of the conductivity.", "The grains' walls are taken to scatter every phonon. The conductivity in grains includes 0.50 W/(m K) of tunnelling, which was calculated again with the walls' scattering added to the modes' widths. The values by axis within one grain include tunnelling.", "Tunnelling isn't calculated again for the mean values without four-phonon scattering and with one isotope of each element, but is held at 0.50 W/(m K).", "By the fitted force constants, the lowest optical mode at Γ is 40 cm⁻¹, moving the atoms mostly perpendicular to c, with 60% of its kinetic energy on O (54% on O2), 24% on Si and 11% on K; and the lowest mode of the waves that double the cell, at A, is 25 cm⁻¹, moving the atoms mostly perpendicular to c, with 47% of its kinetic energy on O (33% on O2), 23% on Si and 20% on K. Under 40 cm⁻¹ the fit can be off by tens of cm⁻¹, and can hide a weak instability. A mode can be low because its atoms are heavy, so these shares needn't show which atom is held most loosely.", "A separate calculation of its harmonic spectrum, by frozen waves, found no imaginary mode at its own wavevectors."]}, "run_times": {"this_property": ["Drawing of randomly displaced supercells: 3 s on 4 vCPUs (AMD EPYC).", "r²SCAN single point, 54 runs: from 7 s (84 atoms, 4 k-points) to 39 s (140 atoms, 4 k-points) on 16 vCPUs, summing to 17 min.", "r²SCAN DFPT permittivity and Born charges with their ground state (28 atoms, 50 k-points, further k-points of its own for the field's response): 14 s on 16 vCPUs (AMD EPYC).", "phono3py and our own script, phonon Boltzmann transport with three-phonon scattering and randomly sampled four-phonon processes, after a fit of force constants to given forces (28 atoms, 243 three-phonon q-points): 25 min on 16 vCPUs (AMD EPYC).", "Together these used 11 vCPU-hours."]}}